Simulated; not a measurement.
{"formula": "Zn2SnO4", "space_group": "Cmmm", "property": "point defect", "of": {"defect": "Zn vacancy"}, "method": {"name": "r²SCAN supercell at one k-point, searched from several starting structures in PBEsol, corrected for its size, and set against HSE06's band edges", "program": "VASP 6.6.1, with our DFT code for the band edges and the permittivity, and pydefect 0.10.1 for the correction"}, "notes": ["Charges from +2 to −2 were calculated, in a supercell of 63 atoms whose images lie 9.5 Å apart. There, at one mean-value k-point, away from Γ, VASP relaxed 32 defect structures with PBEsol, and then, with r²SCAN, the best at each charge that the defect held. A relaxation stops, often at its first step in the second functional, once it is predicted to gain under 4 meV more in the first or 8 meV in the second, and that gain is counted. One that runs out of steps may have up to 50 meV left. The size correction (after Kumagai and Oba) uses a static permittivity of 9 to 41 by axis.", "The remaining notes are on the crystal's structure and ground state.", "The gap of an oxide of Zn, Cd, In or tetravalent Sn in r²SCAN is often half the real one."], "caution": "Some of these results are doubtful; see the notes after them.", "values": {"host_band_gap_eV": 2.48, "stable_charges": [2, -1, -2], "further_charges_may_be_stable": true, "transition_levels": [{"charges": "+2/-1", "above_valence_band_eV": 0.41, "below_conduction_band_eV": 2.08}, {"charges": "-1/-2", "above_valence_band_eV": 1.38, "below_conduction_band_eV": 1.1}], "formation_energy_with_fermi_level_at_valence_band_top_eV": {"+2": 2.43, "+1": 3.09, "0": 3.34, "-1": 3.66, "-2": 5.04}, "formation_energy_with_fermi_level_in_mid_gap_eV": 2.42, "growth_for_these_energies": {"favours_the_defect": "most", "chemical_potentials_from_elements_at_0_K_eV": {"Zn": -2.17}, "in_equilibrium_with": ["the phases into which the crystal would decompose, in its place", "O₂ gas at 1000 K and 1 bar", "solid ZnO from the Materials Project"]}, "opposite_growth": {"chemical_potentials_from_elements_at_0_K_eV": {"Zn": -0.47}, "in_equilibrium_with": ["the phases into which the crystal would decompose, in its place", "elemental Sn", "solid SnO₂ from the Materials Project", "solid ZnO from the Materials Project"], "adds_to_formation_energy_eV": 1.7}, "unpaired_electrons": {"+2": 2, "-1": 1, "-2": 0}}, "structure": {"cell": {"a": 5.701, "b": 8.912, "c": 3.222}, "sites": [["Zn", "4i", 0, 0.163, 0], ["Sn", "2c", 0.5, 0, 0.5], ["O", "4g", 0.2533, 0, 0], ["O", "4j", 0, 0.2759, 0.5]], "relaxed_in": "r²SCAN", "starting_structure": "a guess, made by putting other elements into another crystal's structure, and relaxing or resizing it with learned potentials"}, "ground_state": {"method": "r²SCAN", "program": "our DFT code", "energy_above_hull_meV_per_atom": 51, "magnetic_order": "none"}, "notes_on_the_results": {"notes": ["Aligned by the mean electrostatic potential, HSE06's valence-band top lies 0.89 eV below r²SCAN's, and its conduction-band bottom 0.27 eV above r²SCAN's, whose gap is 1.33 eV with the supercell's settings. These values leave out spin–orbit coupling, which hardly changes the ground state's gap. Unless it is said below, a deep level stays put while those edges move, so its depth changes by that edge's shift.", "The level (+2/−1) takes more than one electron at once (negative U), and there the charge +1 lies 0.25 eV higher and 0 lies 0.09 eV higher.", "At a charge of −2, one Zn atom nearby moves 1.5 Å, to lie between two empty sites, and then has 6 O at 2.00 to 2.28 Å, while one other Zn atom moves 1.3 Å towards the site. At a charge of −1, with one unpaired electron and 65% of the atoms' spin on six O, one Zn atom nearby moves 1.5 Å, to lie between two empty sites, and then has 6 O at 1.99 to 2.28 Å, while one other Zn atom moves 1.4 Å towards the site. At a charge of +2, with two unpaired electrons and 70% of the atoms' spin on two O, one O atom nearby moves 2.0 Å, into the empty site, and then has 1 O at 1.29 Å.", "These energies put the crystal 51 meV per atom above its competing phases of other formulas, so it is taken as level with them, which narrows the chemical potentials' range or fixes them.", "The following capture's numbers are only for information, and aren't settled, since its level may in truth be shallow. At a charge of −2 the defect can capture a hole from the valence-band top, which frees 1.38 eV. The atoms then move, by 1.0 amu^½ Å in mass-weighted distance, and give 0.33 eV to phonons, so the emission peaks at 1.05 eV. Of that relaxation, 0.25 eV is the correction for the cell's size, mostly for the ions' polarisation beyond it. The motion and its forces are only those within the cell. By the forces that set off that motion, the phonons' mean energy is 42 meV, and so the Huang–Rhys factor is 8.0. That makes the band 0.28 eV wide at half its height in the cold, and 0.34 eV at 300 K. The two states' parabolas cross 0.82 eV up, which is the classical barrier to capture without light. Any error in HSE06's gap passes into these energies.", "At a charge of +2 at least one starting structure didn't settle, or rearranged the whole cell, and is left out. At a charge of 0 or above, the vacancy's holes can bond the anions around it in many ways. So further starting structures brought those anions together, or moved one towards the empty site. The most promising new structures, if any, were also relaxed in r²SCAN, and count where it finds them clearly lower. A still lower one isn't ruled out.", "O₂ is taken as no richer than at 1000 K and 1 bar, and all else is at 0 K. No growth is in equilibrium with so unstable a crystal. Its own atoms' chemical potentials are on average 0.05 eV higher than those that are used, and one element's may be many times that, which would shift the formation energies, but not the levels.", "The level (+2/−1) lies inside r²SCAN's own valence band, and would leave the gap if it moved with that edge to HSE06's. The depth of the level (−1/−2) is nearly all the valence-band top's move to HSE06's and the size correction, so it may in truth be shallow. Each charge's spin was chosen at a k-point that splits degenerate levels, and in PBEsol unless another came close there, so a higher one may be the true one. Only the nearest neighbours are listed, so longer bonds may be left out. HSE06 often makes so wide a gap too narrow, by a few tenths of an eV or, in the widest, by over 2 eV, so levels may lie further from one edge or both than is given, and one just inside the true gap may be missed. The edges' error also passes into the formation energies of charged states, and of those with a shallow or localised carrier.", "The remaining notes are on the crystal's structure and ground state.", "Another structure of this formula, one from the Materials Project in space group Imma, lies 32 meV per atom below the crystal."], "on_the_method": {"known_error": "This sort of defect wasn't checked systematically, but donors' levels deeper than 0.1 eV were 0.4 eV from measured ones on average, and anion vacancies' 0.6 eV; formation energies were 0.5 eV off for Schottky and Frenkel pairs, nearly all in halides, and a like calculation of neutral oxygen vacancies was 0.8 eV off."}}, "run_times": {"this_property": ["Our DFT code, r²SCAN single point (7 atoms, 120 k-points): 4 s on 4 vCPUs (AMD EPYC).", "Our DFT code, HSE06 single point with band energies (7 atoms, 225 k-points, bands at 3 k-points): 39 s on 16 vCPUs (AMD EPYC).", "Our DFT code, r²SCAN single point with band energies (7 atoms, 250 k-points, bands at 4 k-points): 6 s on 4 vCPUs (AMD EPYC).", "Our DFT code, r²SCAN DFPT Γ-point phonons, permittivity and Born charges with their ground state (7 atoms, 288 k-points, further k-points of its own for the field's response): 37 s on 16 vCPUs (AMD EPYC).", "pydefect, finite-size charge corrections, 37 runs: 2 to 6 s each on 4 vCPUs (AMD EPYC), summing to 1.8 min.", "Its runs, timed or not, include those on the perfect crystal, and any on an element, but not those behind its hull of competing phases."]}}